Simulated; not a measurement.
{"formula": "Rb4LaNp3O12", "space_group": "Im-3m", "property": "relaxed structure and formation energy", "method": {"name": "r²SCAN", "program": "dft", "known_error": "On compounds of Pa to Cm in our tests, with or without rVV10, it missed over 50 measured formation enthalpies by 0.07 to 0.08 eV per atom and 147 volumes by 2.2% on average."}, "notes": ["A learned potential took the relaxation's first steps, and DFT finished it. No distortion of lower symmetry was looked for, except any that an order of spins or orbitals brings, so the crystal may be unstable against one.", "The values with spin–orbit coupling rest on a further run, with no atom moved and the spins started along c. All the others leave it out. With Pa to Cm we haven't tested the coupling's effect on the formation energy against measurement, and it can differ much between functionals and between programs.", "The hull is built from a list of measured and predicted phases of these elements, in the same method. Most of those were relaxed by a learned potential and then loosely by DFT, which in a few left the potential's cell as it was.", "In our tests the cohesive energies of Th to Cm missed by up to 1 eV per atom.", "A label such as O1 counts that element's sites, in the structure's order.", "The formation energy is relative to bcc Rb, double hcp La, α-Np and O₂ molecules.", "Our list of phases has no other structure of this formula, so none was compared.", "A partly filled 5f shell has several states in r²SCAN, and a calculation can end in one that is up to 0.1 eV per atom above the lowest, with another gap and another ranking of the magnetic orders.", "The moments on neptunium are the spins alone, without the orbital moment, which opposes the spin and is usually as large or larger. The real moments on neptunium, and their order, may be quite different, or they may vanish.", "Neptunium has no stable isotope, so this crystal is radioactive.", "Its band edges weren't searched for again with spin–orbit coupling, so its gap with that may be too wide. Its two gaps alone don't show whether spin–orbit coupling has inverted the bands.", "With spin–orbit coupling a gap in r²SCAN is usually too narrow, unless the bands are inverted, so it needn't be nearer the real one than the gap without.", "r²SCAN can choose the wrong magnetic order, or give one to a crystal that really has none."], "caution": "Some of these results are doubtful; see the notes after them.", "structure": {"cell": {"a": 8.72}, "sites": [["Rb", "8c", 0.25, 0.25, 0.25], ["La", "2a", 0, 0, 0], ["Np", "6b", 0, 0.5, 0.5], ["O", "12d", 0.25, 0, 0.5], ["O", "12e", 0.2735, 0, 0]], "relaxed_in": "r²SCAN", "before_relaxation": {"source": "a calculated one from the Alexandria database", "space_group": "Im-3m", "cell": {"a": 8.776}, "sites": [["Rb", "8c", 0.25, 0.25, 0.25], ["La", "2a", 0, 0, 0], ["Np", "6b", 0, 0.5, 0.5], ["O", "12d", 0.25, 0, 0.5], ["O", "12e", 0.2728, 0, 0]]}}, "values": {"formation_energy_eV_per_atom": -2.952, "energy_above_hull_meV_per_atom": 23, "cohesive_energy_eV_per_atom": 5.66, "band_gap_eV": 0.62, "density_g_per_cm3": 6.93, "volume_Å3_per_atom": 16.58, "magnetic_order": "antiferromagnetic", "kind_of_order_is_decided_in_this_method": false, "net_moment_μB_per_formula_unit": 0.0, "formation_energy_with_spin_orbit_eV_per_atom": -2.987, "band_gap_with_spin_orbit_eV": 0.36, "dimensions_of_bonding": 3, "is_polar": false, "nearest_neighbours_Å": {"Np–O": 1.98, "La–O": 2.38, "Rb–O": 3.08}, "neighbours": {"Rb": "12 O (6 at 3.08 and 6 at 3.09 Å) [RbO₁₂ cuboctahedron]", "La": "6 O at 2.38 Å [LaO₆ octahedron]", "Np": "6 O (2 at 1.98 and 4 at 2.18 Å) [NpO₆ octahedron, uneven bonds]", "O1": "2 Np at 2.18 Å (180° apart) and 4 Rb at 3.08 Å", "O2": "1 Np at 1.98 Å, 1 La at 2.38 Å and 4 Rb at 3.09 Å"}, "shortest_distances_of_other_pairs_Å": {"Rb–La": 3.78, "Rb–Np": 3.78}, "lowest_mixture_of_other_formulas": [{"formula": "Rb2NpO4", "space_group": "I4/mmm", "share_of_atoms": 0.7, "formation_energy_eV_per_atom": -2.708, "structure_is_from": "the Materials Project"}, {"formula": "LaNpO4", "space_group": "R-3m", "share_of_atoms": 0.3, "formation_energy_eV_per_atom": -3.599, "structure_is_by_analogy": true}], "energy_above_that_mixture_meV_per_atom": 23}, "notes_on_the_results": {"notes": ["Through its 6 O, La shares corners with 6 Np. Through its 6 O, Np shares corners with 2 La and 4 Np (Np–O–Np 180°). That count leaves out Rb.", "The magnetic order is undecided, since the lowest states are too close to rank with confidence.", "The gap depends on the order: in r²SCAN and on the same k-points, another state, with a net moment of 2.0 μB per formula unit, has a gap that is 0.15 eV narrower.", "In its magnetic order, a distortion shifts atoms by up to 0.09 Å, which is averaged out in the structure that is given. Before that averaging, 2/3 of Np has 6 O (2 at 1.98, 2 at 2.10 and 2 at 2.18 Å) and 1/3 has 6 O (2 at 1.96 and 4 at 2.27 Å).", "Whether the band gap is direct is left open, since the calculated cell, of 40 atoms, is nearly 8 copies of a smaller one, whose bands it folds together. r²SCAN puts the filled 5f levels of neptunium too high and the empty ones too low, so the real gap may be much wider than r²SCAN's, as it was by 1.5 to 2 eV in our tests of three dioxides."]}, "run_times": {"relaxation_and_ground_state": ["The learned potential PET-OMat, first guess at the structure, which DFT may not use (20 atoms): 12 s on 4 vCPUs (AMD EPYC).", "r²SCAN single point, 12 runs (20 atoms): from 34 s (5×5×5 k-mesh, light settings) to 3.2 min (4×4×4 k-mesh, spin-polarised, light settings) on 4 vCPUs (Intel Xeon), summing to 18 min.", "r²SCAN single point, 21 runs (spin-polarised): from 9 s (40 atoms, 54 k-points, light settings) to 4.3 min (40 atoms, 64 k-points, light settings) on 16 vCPUs, summing to 27 min.", "r²SCAN relaxation, 7 runs (spin-polarised): from 31 s (20 atoms, 5×5×5 k-mesh, 4 steps) to 12 min (40 atoms, 75 k-points, 6 steps) on 16 vCPUs, summing to 39 min.", "r²SCAN single point with band energies, 3 runs (40 atoms, spin-polarised): from 83 s (18 k-points, bands at 10 k-points) to 7.6 min (75 k-points, bands at 58 k-points) on 16 vCPUs (Intel Xeon), summing to 11 min.", "r²SCAN+SOC single point with band energies (40 atoms, 18 k-points, bands at 10 k-points): 16 min on 16 vCPUs (Intel Xeon).", "Together these used 26 vCPU-hours."]}}